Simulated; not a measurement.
{"material": "In(101) on SiO₂(100) (rutile structure)", "family": "metal films on oxides and halides", "design": {"metal": "In(101)", "substrate": "r-SiO2(100)"}, "interface": "In(101) on SiO₂(100) (rutile structure)", "metal_structure": "body-centred tetragonal", "model": "A clean film on a clean face, at 0 K. It is strained to a common cell with at least six of its atoms to a layer, and never to a smaller one or a multiple of that, even where the two lattices match, so it usually meets the face at many different sites. The work of adhesion is the work to part them, or twice the metal's surface energy if that is less. The contact angle follows from it by the Young–Dupré equation.", "method": "r²SCAN+rVV10 with PAW at 450 eV, in the DFT code. The learned potential PET-MAD searched for the face's reconstruction and the film's placing, and DFT relaxed the lowest that it found, with the ceramic's lower half held and the film's outer layers rigid. There is no dipole correction. Each material's crystal and surface energy, and an insulator's band edges, were calculated once beforehand, and aren't among this design's timed runs.", "check_against_measurements": {"summary": "The work of adhesion was compared with published wetting, mostly read at second hand (Harding 1970, Ogino 1973, Li 1992, Gladkikh 2015, and others). Nearly all is of liquid drops, whose works were divided by 0.78, the median ratio of the liquids' measured tensions to the calculated surface energies. On 46 pairs, changes were 0.73 J/m² off, against 0.84 for predicting none, but changes of substrate alone were no better than predicting none, and Fe, Co and Ni on silica came out about 1 J/m² too low. So the least change is supported only for a change of metal. A single contact angle, fitted to all pairs, does better, at 0.60. Pairs that reacted in the laboratory were left out, though some are allowed here, such as Ti on MgO. The angle was not scored, and the height and the barrier are unchecked. Three pairs that were found later, on Y₂O₃ and BaTiO₃, were missed by 0.4 to 0.6 J/m², and leave those figures nearly as they are. Only 16 of the listed crystals were compared, so the rest are unchecked, as are films of Sb, Bi and compounds.", "properties": {"work of adhesion": {"bar": "missed, with an error in a change of 0.73 J/m² where at most 0.45 was allowed, and 73% of signs right where 80% were needed", "least_change_taken_as_resolved": "0.8 J/m²"}}, "failed": {"a work of adhesion's change between two substrates": "an error in a change of 0.68 J/m², against a bar of 0.45 and 0.60 for predicting no change"}}, "work_of_adhesion_J_per_m2": 0.26, "work_to_part_J_per_m2": 0.26, "work_to_part_before_sides_relax_J_per_m2": 0.27, "work_to_part_by_PET_MAD_J_per_m2": 0.27, "given_back_as_sides_relax_J_per_m2": {"film": 0.0, "ceramic": 0.0}, "contact_angle_degrees": 119, "metal_surface_energy_J_per_m2": 0.52, "ceramic_surface_energy_mean_of_both_faces_J_per_m2": 1.63, "in_the_top_angstrom_of_a_cell_of_the_bare_face": "1 O and 1 Si", "area_angstrom2": 78.0, "film_principal_strains": [0.0205, 0.0055], "angle_as_laid_between_film_shortest_in_plane_bond_and_face_shortest_repeat_degrees": 52.5, "k_mesh": [3, 3, 1], "electron_barrier_with_HSE06_edges_eV": 1.88, "ceramic_HSE06_gap_on_its_mesh_eV": 7.74, "barrier_range_over_the_middle_atoms_eV": 0.06, "barrier_definition": "The bulk's HSE06 conduction edge, lined up on the electrostatic potential at the slab's middle atoms, less the slab's r²SCAN+rVV10 Fermi level. The range is the span of those atoms' line-ups. That span is between single sites of a thin, relaxed slab, and isn't the mean's error. In 173 test designs the innermost atoms alone moved the mean by at most about 0.25 eV.", "bulk_HSE06_and_r2SCAN_edges_seconds_on_16_CPUs": 4, "crystals": ["SiO₂ is indexed in P42/mnm, with a = 4.175 Å, c = 2.668 Å, as DFT relaxed it. It started from the Crystallography Open Database's entry 9005796, which PET-MAD relaxed first."], "structure_relaxed_by_PET_MAD": {"cell_angstrom": [[-8.351, 2.668, 0.0], [-4.175, -8.004, 0.0], [0.0, 0.0, 30.21]], "elements": ["O", "O", "O", "O", "O", "O", "O", "Si", "Si", "Si", "Si", "Si", "Si", "Si", "O", "O", "O", "O", "O", "O", "O", "O", "O", "O", "O", "O", "O", "O", "Si", "Si", "Si", "Si", "Si", "Si", "Si", "O", "O", "O", "O", "O", "O", "O", "O", "O", "O", "O", "O", "O", "O", "Si", "Si", "Si", "Si", "Si", "Si", "Si", "O", "O", "O", "O", "O", "O", "O", "O", "O", "O", "O", "O", "O", "O", "Si", "Si", "Si", "Si", "Si", "Si", "Si", "O", "O", "O", "O", "O", "O", "O", "In", "In", "In", "In", "In", "In", "In", "In", "In", "In", "In", "In", "In", "In", "In", "In", "In", "In", "In", "In", "In", "In", "In", "In", "In", "In", "In", "In", "In", "In", "In", "In"], "positions_angstrom": [[-7.774, -4.003, 5.5], [-3.599, -6.671, 5.5], [-7.774, -1.336, 5.5], [-3.599, -4.003, 5.5], [-7.774, -6.671, 5.5], [-7.774, 1.332, 5.5], [-3.599, -1.336, 5.5], [-4.075, -5.337, 6.406], [-8.251, -5.337, 6.406], [-4.075, -2.669, 6.406], [-8.251, -2.669, 6.406], [-12.426, -5.337, 6.406], [-4.075, -0.002, 6.406], [-8.251, -0.002, 6.406], [-5.099, -4.002, 7.15], [-9.274, -4.002, 7.15], [-5.099, -1.334, 7.15], [-9.274, -1.334, 7.15], [-5.099, -6.67, 7.15], [-5.099, 1.333, 7.15], [-0.924, -1.334, 7.15], [-7.115, -5.336, 7.694], [-11.29, -5.336, 7.694], [-7.115, -2.668, 7.694], [-2.939, -5.336, 7.694], [-2.939, -0.001, 7.694], [-7.115, -0.001, 7.694], [-2.939, -2.668, 7.694], [-6.256, -4.002, 8.477], [-10.431, -4.002, 8.477], [-6.256, -1.334, 8.477], [-10.431, -1.334, 8.477], [-6.256, -6.67, 8.477], [-6.256, 1.334, 8.477], [-2.08, -1.334, 8.477], [-5.452, -5.336, 9.29], [-9.628, -5.336, 9.29], [-5.452, -2.668, 9.29], [-9.628, -2.668, 9.29], [-1.277, -0.0, 9.29], [-5.452, -0.0, 9.29], [-9.628, -0.0, 9.29], [-7.54, -4.002, 9.803], [-11.712, -4.002, 9.808], [-7.538, -1.332, 9.805], [-3.363, -4.004, 9.803], [-7.539, -6.67, 9.802], [-7.536, 1.334, 9.808], [-3.364, -1.334, 9.8], [-4.191, -5.335, 10.57], [-8.366, -5.336, 10.568], [-4.192, -2.668, 10.565], [-8.366, -2.668, 10.568], [-12.541, -5.336, 10.571], [-4.191, -0.001, 10.566], [-8.365, -0.0, 10.571], [-5.052, -4.003, 11.38], [-9.23, -4.0, 11.382], [-5.053, -1.334, 11.377], [-9.228, -1.333, 11.382], [-5.052, -6.67, 11.384], [-5.053, 1.334, 11.38], [-0.876, -1.333, 11.382], [-7.215, -5.335, 11.94], [-11.39, -5.335, 11.953], [-7.216, -2.668, 11.939], [-3.036, -5.334, 11.954], [-3.038, 0.0, 11.94], [-7.212, 0.0, 11.953], [-3.041, -2.666, 11.933], [-6.197, -3.996, 12.644], [-10.374, -4.004, 12.644], [-6.196, -1.34, 12.641], [-10.379, -1.323, 12.638], [-6.205, -6.663, 12.639], [-6.193, 1.335, 12.644], [-2.029, -1.337, 12.636], [-5.715, -5.334, 13.589], [-9.872, -5.335, 13.588], [-5.71, -2.666, 13.588], [-9.881, -2.662, 13.595], [-1.546, -0.001, 13.593], [-5.693, -0.004, 13.585], [-1.542, -2.666, 13.585], [-2.071, -0.163, 16.336], [-5.26, -0.49, 16.374], [-6.109, -4.838, 16.553], [-8.177, 0.396, 16.823], [-9.423, -2.357, 16.248], [-9.119, -5.451, 16.491], [-3.547, -3.079, 16.76], [-11.925, -4.099, 17.044], [-1.987, -1.849, 19.365], [-5.153, -3.177, 19.414], [-5.674, -6.551, 19.45], [-7.682, -1.259, 19.375], [-8.193, -4.469, 19.368], [-4.514, 0.178, 19.391], [-10.803, -2.464, 19.464], [-11.288, -5.938, 19.449], [-0.818, -0.339, 22.011], [-3.95, -1.673, 22.011], [-4.471, -5.008, 22.011], [-6.559, 0.328, 22.011], [-7.081, -3.007, 22.011], [-7.603, -6.342, 22.011], [-9.691, -1.006, 22.011], [-10.213, -4.341, 22.011], [-2.85, -0.268, 24.71], [-5.982, -1.602, 24.71], [-6.504, -4.936, 24.71], [-8.591, 0.399, 24.71], [-9.113, -2.936, 24.71], [-9.635, -6.27, 24.71], [-3.372, -3.602, 24.71], [-12.245, -4.27, 24.71]]}, "structure_relaxed_by_DFT": {"cell_angstrom": [[-8.351, 2.668, 0.0], [-4.175, -8.004, 0.0], [0.0, 0.0, 30.21]], "elements": ["O", "O", "O", "O", "O", "O", "O", "Si", "Si", "Si", "Si", "Si", "Si", "Si", "O", "O", "O", "O", "O", "O", "O", "O", "O", "O", "O", "O", "O", "O", "Si", "Si", "Si", "Si", "Si", "Si", "Si", "O", "O", "O", "O", "O", "O", "O", "O", "O", "O", "O", "O", "O", "O", "Si", "Si", "Si", "Si", "Si", "Si", "Si", "O", "O", "O", "O", "O", "O", "O", "O", "O", "O", "O", "O", "O", "O", "Si", "Si", "Si", "Si", "Si", "Si", "Si", "O", "O", "O", "O", "O", "O", "O", "In", "In", "In", "In", "In", "In", "In", "In", "In", "In", "In", "In", "In", "In", "In", "In", "In", "In", "In", "In", "In", "In", "In", "In", "In", "In", "In", "In", "In", "In", "In", "In"], "positions_angstrom": [[-7.774, -4.003, 5.5], [-3.599, -6.671, 5.5], [-7.774, -1.336, 5.5], [-3.599, -4.003, 5.5], [-7.774, -6.671, 5.5], [-7.774, 1.332, 5.5], [-3.599, -1.336, 5.5], [-4.075, -5.337, 6.406], [-8.251, -5.337, 6.406], [-4.075, -2.669, 6.406], [-8.251, -2.669, 6.406], [-12.426, -5.337, 6.406], [-4.075, -0.002, 6.406], [-8.251, -0.002, 6.406], [-5.099, -4.002, 7.15], [-9.274, -4.002, 7.15], [-5.099, -1.334, 7.15], [-9.274, -1.334, 7.15], [-5.099, -6.67, 7.15], [-5.099, 1.333, 7.15], [-0.924, -1.334, 7.15], [-7.115, -5.336, 7.694], [-11.29, -5.336, 7.694], [-7.115, -2.668, 7.694], [-2.939, -5.336, 7.694], [-2.939, -0.001, 7.694], [-7.115, -0.001, 7.694], [-2.939, -2.668, 7.694], [-6.256, -4.002, 8.477], [-10.431, -4.002, 8.477], [-6.256, -1.334, 8.477], [-10.431, -1.334, 8.477], [-6.256, -6.67, 8.477], [-6.256, 1.334, 8.477], [-2.08, -1.334, 8.477], [-5.452, -5.336, 9.29], [-9.628, -5.336, 9.29], [-5.452, -2.668, 9.29], [-9.628, -2.668, 9.29], [-1.277, 0.0, 9.29], [-5.452, 0.0, 9.29], [-9.628, 0.0, 9.29], [-7.537, -4.002, 9.773], [-11.711, -4.002, 9.775], [-7.537, -1.334, 9.773], [-3.36, -4.003, 9.775], [-7.536, -6.67, 9.773], [-7.536, 1.334, 9.774], [-3.36, -1.335, 9.774], [-4.17, -5.336, 10.582], [-8.348, -5.336, 10.579], [-4.17, -2.668, 10.58], [-8.348, -2.669, 10.579], [-12.522, -5.336, 10.58], [-4.171, -0.0, 10.578], [-8.348, -0.001, 10.579], [-5.035, -4.003, 11.357], [-9.212, -4.003, 11.356], [-5.035, -1.335, 11.354], [-9.212, -1.335, 11.356], [-5.035, -6.67, 11.357], [-5.036, 1.333, 11.355], [-0.86, -1.334, 11.355], [-7.195, -5.336, 11.911], [-11.37, -5.338, 11.916], [-7.195, -2.669, 11.91], [-3.019, -5.337, 11.918], [-3.019, 0.0, 11.912], [-7.196, -0.002, 11.911], [-3.019, -2.668, 11.916], [-6.17, -4.003, 12.648], [-10.344, -4.004, 12.652], [-6.171, -1.336, 12.644], [-10.342, -1.336, 12.654], [-6.171, -6.671, 12.648], [-6.17, 1.33, 12.647], [-1.993, -1.336, 12.649], [-5.681, -5.337, 13.549], [-9.848, -5.342, 13.549], [-5.681, -2.668, 13.548], [-9.845, -2.672, 13.549], [-1.504, -0.001, 13.55], [-5.677, -0.004, 13.546], [-1.495, -2.668, 13.548], [-2.646, 0.055, 16.719], [-5.76, -1.205, 16.725], [-6.361, -4.589, 16.742], [-8.439, 0.692, 16.707], [-8.899, -2.623, 16.696], [-9.411, -5.938, 16.723], [-3.27, -3.355, 16.689], [-12.065, -3.989, 16.674], [-1.964, -1.809, 19.343], [-5.097, -3.084, 19.338], [-5.583, -6.457, 19.347], [-7.676, -1.105, 19.34], [-8.218, -4.42, 19.369], [-4.535, 0.252, 19.378], [-10.835, -2.463, 19.332], [-11.345, -5.784, 19.339], [-0.74, -0.316, 21.864], [-3.872, -1.65, 21.864], [-4.394, -4.985, 21.864], [-6.482, 0.351, 21.864], [-7.004, -2.984, 21.864], [-7.526, -6.319, 21.864], [-9.613, -0.983, 21.864], [-10.135, -4.318, 21.864], [-2.772, -0.245, 24.564], [-5.904, -1.579, 24.564], [-6.426, -4.914, 24.564], [-8.514, 0.422, 24.564], [-9.036, -2.913, 24.564], [-9.558, -6.248, 24.564], [-3.294, -3.58, 24.564], [-12.167, -4.247, 24.564]]}, "run_times": ["search of a film's placings with PET-MAD (116 atoms): 67 s on 16 vCPUs (AMD EPYC).", "r²SCAN+rVV10 relaxation of a slab, 5 runs (32 to 116 atoms): 25 to 610 s each on 16 vCPUs (AMD EPYC, Intel Xeon).", "r²SCAN+rVV10 levels of a slab (116 atoms): 44 s on 16 vCPUs (AMD EPYC)."]}